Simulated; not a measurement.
{"formula": "NpPd5Al2", "space_group": "I4/mmm", "property": "orbital make-up of the electronic states", "method": {"name": "r²SCAN, with Löwdin's projections of the states", "program": "our DFT code", "known_error": "In our tests on 61 crystals, our DFT code and VASP agreed within 0.05 eV on a centre and 1 point on a share nine times in ten, but another choice of orbitals often changes a share by 10 to 60% of itself, and typically moves a centre by 0.1 eV, or by 0.3 for an early metal's d and 0.7 for a metal's p."}, "notes": ["Our DFT code projects the states on free atoms' orbitals, made orthogonal by Löwdin's method, and our own script averages over energy, so counts and shares are approximate.", "A shell's centre is the mean energy of the middle 80% of its filled states, over all its element's atoms, and its marks are the means around their 10% and 90% points. Its count includes its share of the bonds, so a formally empty shell has one too.", "Energies are from the Fermi level, and states are counted down to −12 eV, or −17 for Np 6d and Al 3p. A shell may have gaps between its marks, so its centre is a mean and needn't be a level. Weight in a distant band can pull a mark far out, and the centre too.", "In reality the 5f states of Np are much changed by spin–orbit coupling and by correlation, which are left out, so their figures are only a rough guide.", "Densities of states are of both spins, and are converged to about 5%, except beside narrow peaks and in dips. Those at the Fermi level are averaged over about 0.1 eV, so beside a steep edge they take in its tail.", "The rest of the states lies in shells that aren't named, such as most elements' outer s, or in no orbital, as between the atoms. Most metals' empty p shells aren't projected on, so their neighbours' counts and shares take in part of that weight.", "The d shell of Np is wide enough to take in part of the neighbours' states, so its weight in the filled states and at the Fermi level can be too high.", "The remaining notes are on the crystal's structure and ground state.", "A partly filled 5f shell has several states in r²SCAN, and a calculation can end in one that is up to 0.1 eV per atom above the lowest, with another gap and another ranking of the magnetic orders. In our tests, r²SCAN's volumes for metals with moments on uranium, plutonium or americium ran from 6% too small to 15% too large.", "The ground state's moments on neptunium are the spins alone, without the orbital moments that spin–orbit coupling brings. The real moments on neptunium, and their order, may be quite different, and in many such metals they vanish.", "DFT can miss strong correlation in the 5f bands of neptunium, so the real states at the Fermi level may be quite different.", "r²SCAN can give a metal moments that are too large, or that the real one lacks, and can choose the wrong order."], "structure": {"cell": {"a": 4.151, "c": 14.994}, "sites": [["Np", "2a", 0, 0, 0], ["Pd", "2b", 0, 0, 0.5], ["Pd", "8g", 0, 0.5, 0.1467], ["Al", "4e", 0, 0, 0.2534]], "relaxed_in": "r²SCAN", "starting_structure": "a calculated one from the Materials Project"}, "values": {"filled_shells": {"Np 6d": {"electrons_per_atom": 2.3, "centre_eV": -3.1, "lower_mark_eV": -5.1, "upper_mark_eV": -0.6}, "Np 5f": {"electrons_per_atom": 4.1, "centre_eV": -0.57, "lower_mark_eV": -2.5, "upper_mark_eV": -0.3}, "Pd 4d": {"electrons_per_atom": 9.3, "centre_eV": -3.52, "lower_mark_eV": -5.1, "upper_mark_eV": -2.0}, "Al 3p": {"electrons_per_atom": 2.1, "centre_eV": -4.15, "lower_mark_eV": -7.5, "upper_mark_eV": -0.7}}, "states_at_the_fermi_level_per_eV_per_atom": 0.3, "mean_states_per_eV_per_atom_in_ranges_from_the_fermi_level": {"−1.5 to 0 eV": 0.64, "−0.3 to 0 eV": 0.5, "0 to 0.3 eV": 0.24, "0 to 1.5 eV": 0.29}, "shares_at_the_fermi_level_percent": {"Pd 4d": 30, "Al 3p": 22, "Np 5f": 20, "Np 6d": 11, "the rest": 17}, "states_at_the_fermi_level_per_eV_per_atom_of_its_element": {"Np 6d": 0.25, "Np 5f": 0.47, "Pd 4d": 0.14, "Al 3p": 0.27}}, "ground_state": {"method": "r²SCAN", "program": "our DFT code", "energy_above_hull_meV_per_atom": 0, "magnetic_order": "antiferromagnetic"}, "notes_on_the_results": {"notes": ["Within 1.5 eV of the Fermi level the density of states, per eV and atom and averaged over about 0.1 eV, is highest (1.91) at −0.40 eV. It stays above half of that from −0.58 to −0.28 eV. Within 1.5 eV of the Fermi level it is lowest (0.21) at +0.30 eV.", "The remaining notes are on the crystal's structure and ground state.", "Spin–orbit coupling takes the ground state's density of states at the Fermi level from 0.30 to 0.39 per eV per atom."]}, "run_times": {"this_property": ["Our DFT code, r²SCAN single point with density of states (16 atoms, 405 k-points, 2,312-point k-mesh for the density of states, spin-polarised): 9.8 min on 16 vCPUs (AMD EPYC)."]}}